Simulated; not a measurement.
{"material": "HfO2 with Gd on 12.5% of the cation sites and compensating vacancies on 3.12% of the O sites, as a (001) film at -2% biaxial strain", "series": ["HfO2 with 2n Gd on cation sites and n anion vacancies, in a cell of 32 formula units, as a (001) film at -2% strain: the number n changes", "Fluorite oxides with 4 Gd on cation sites and 2 anion vacancies, in a cell of 32 formula units, as a (001) film at -2% strain: the host changes", "HfO2 with 4 X on cation sites and 2 anion vacancies, in a cell of 32 formula units, as a (001) film at -2% strain: the element X changes", "HfO2 with 4 Gd on cation sites and 2 anion vacancies, in a cell of 32 formula units, as a (001) film: the strain changes"], "method": "Plane-wave PAW DFT in our DFT code, with static nuclei, in a neutral periodic cell of 32 formula units, Hf28Gd4O62. Structures were searched with the learned potential PET-MAD, which also proposed the steps, and relaxed on r²SCAN+rVV10's forces at the k-point (¼, ¼, ¼). Values in r²SCAN, PBEsol and LDA are each relaxed again in that functional, on its own lattice, and HSE06's are single points on the r²SCAN+rVV10 structures. Energies, gaps and charges are taken on four k-points that include Γ, after a search for lower electronic states, which also tries spin in the main method, and in the others if the gap is narrow. A gap is between the last filled and the first empty level there, a defect's included. The smooth cutoff is centred at 570 eV, or 510 eV in HSE06. The film is a bulk cell with no surfaces, whose plane is held at this strain from the same composition's stress-free polar phase (positive is tensile). It can stretch and shear out of that plane. The polar phase's long axis is a, its polar and spacer layers alternate along b, and its polar axis is c. Space groups are those of the pure oxides. The starting state was tested for a plateau by relaxing its atoms further, towards 0.001 eV/Å, and then its cell if they moved, and any fall of over 0.5 meV per formula unit was kept. The reversed states and any minimum on a route weren't tested so. The cations are in one fixed quasi-random arrangement. The 4f shell of Gd is held in the core. Coordinations are Hoppe's effective ones, with their weighted bond lengths. The dopants' and vacancies' sites aren't searched again in the reversed state, so it can differ in energy. Uniform reversal is a climbing elastic band on which the rows of anions along c are held in step, as is the ions' net shift along a and b. The atoms are otherwise free. A barrier is its top over the starting state. That top wasn't tested for a second unstable direction, so a lower way may lie beside it. The polarisation is half the charge that a reversal moves along c, by Berry phases. Those phases, and the images' and the reversed state's energies, are at (¼, ¼, ¼). The steepest slope is the field along c at which the band's own path would run downhill throughout. Nothing is relaxed in a field, so it only estimates the intrinsic coercive field. Real films switch by nuclei and moving walls, at lower fields. The free path holds no atoms, and its barrier depends on the cell's size. It was searched with PET-MAD, on which its way between the saddles rests. The other methods have only the saddle that is highest in the main one.", "known_errors": ["The checks against measurements give mean differences, for r²SCAN+rVV10 unless another method is named. Our marks were set beforehand. A value's is in brackets, and changes between compositions or stresses have to be within 50% of their size, with 80% going the right way.", "The polarisation by the tetragonal route, against spontaneous ones inferred from Y-doped HfO2 films: 12% off on 3 values (mark 20%). This met our marks.", "That polarisation, against √3 times the remanent one of (111) HfO2 films with Ce, Y or Zr: 2.1 times as large on 5 values (mark 20%); the changes are 46% off; 2 of 2 go the right way. This missed our marks. A remanent value counts only the part of a film that is polar and switches.", "The steepest slope of a uniform reversal's energy against its polarisation, on the route where it's least, against the coercive fields along c of (111) HfO2 films with Ce, Y or Zr: 7.7 times as large on 5 values (mark 50%). This missed our marks. Films switch by nuclei and moving walls.", "Barriers have no measured values. Other dopants weren't checked, nor the effects of vacancies or strain.", "VASP's r²SCAN+rVV10 differs by 4% on 22 barriers (of 74 meV per formula unit on average).", "In undoped crystals, on 24 barriers (of 106 meV per formula unit on average), the differences from the RPA are 5% for r²SCAN+rVV10, 7% for r²SCAN, 5% for PBEsol, 9% for LDA and 12% for HSE06.", "The free path is searched twice, the second time harder, and the lower sound one is kept. ", "Our DFT code warns that the Berry phases' mesh is coarse, but 2×2×4 k-points changed 15 polarisations by 0.3% at most.", "Another quasi-random arrangement of the dopants changed 48 uniform barriers by 11% on average, and 37 meV per formula unit at most."], "doubts": ["Some of these results are doubtful; see the notes after them."], "starting_state": {"r²SCAN+rVV10": {"a_b_c_A": [5.151, 4.964, 5.19], "angles_deg": [89.4, 89.8, 90.0], "volume_per_cation_site_A3": 33.17, "by_element": {"Gd": {"coordination": 6.8, "bond_A": 2.301, "bader_charge_e": 2.2}, "Hf": {"coordination": 6.6, "bond_A": 2.111, "bader_charge_e": 2.72}, "O": {"coordination": 3.4, "bond_A": 2.124, "bader_charge_e": -1.37}}, "mean_anion_shifts_from_fluorite_A": {"tetragonal_along_a": 0.296, "polar_along_c": 0.248, "antipolar_along_c": 0.246}, "mean_stress_in_the_plane_GPa": -9.1}, "gap_eV": {"r²SCAN+rVV10": 4.3, "HSE06": 5.47}}, "uniform_reversal": {"by the tetragonal structure": {"motion": "The threefold oxygens go back through their fluorite sites, and the same layers end polar.", "barrier_meV_per_formula_unit": {"r²SCAN+rVV10": 46.6, "r²SCAN": 50.0, "PBEsol": 41.6, "HSE06": 42.8}, "polarisation_uC_per_cm2": {"r²SCAN+rVV10": 40.7, "r²SCAN": 40.3, "PBEsol": 40.8}, "steepest_slope_as_a_field_there_and_back_MV_per_cm": {"r²SCAN+rVV10": [9.2, 2.8], "r²SCAN": [9.8, 3.3], "PBEsol": [8.3, 2.9]}, "reversed_state's_energy_meV_per_formula_unit": {"r²SCAN+rVV10": 43.6, "r²SCAN": 44.0, "PBEsol": 39.1}, "r²SCAN+rVV10": {"band": "It began as a straight one by the undistorted tetragonal structure, since a band by way of the relaxed tetragonal minimum was higher.", "anions'_mean_travel_against_the_cations_A": 0.422, "effective_charge_of_an_anion_over_that_travel_e": -2.06, "images": {"charge_switched_uC_per_cm2": [0.0, 4.8, 10.4, 16.6, 23.4, 29.9, 36.5, 44.2, 53.0, 62.8, 71.5, 76.4, 81.4], "energy_meV_per_formula_unit": [0.0, 4.3, 14.4, 24.9, 30.4, 29.3, 25.5, 25.4, 32.5, 41.9, 46.3, 45.3, 43.6], "largest_force_left_eV_per_A": 0.08}}, "top": {"r²SCAN+rVV10": {"a_b_c_A": [5.151, 4.964, 5.17], "angles_deg": [90.8, 89.8, 90.0], "volume_per_cation_site_A3": 33.04, "by_element": {"Gd": {"coordination": 7.1, "bond_A": 2.298, "bader_charge_e": 2.2}, "Hf": {"coordination": 6.6, "bond_A": 2.117, "bader_charge_e": 2.72}, "O": {"coordination": 3.4, "bond_A": 2.132, "bader_charge_e": -1.37}}, "mean_anion_shifts_from_fluorite_A": {"tetragonal_along_a": 0.233, "polar_along_c": -0.118, "antipolar_along_c": -0.102}, "mean_stress_in_the_plane_GPa": -9.4}, "gap_eV": {"r²SCAN+rVV10": 4.48, "HSE06": 5.62}}}, "with the layers changing roles": {"motion": "The spacer layers turn polar as the polar ones turn into spacers. Halfway is the Pbcn structure, or the tetragonal one where the antipolar shift vanishes.", "barrier_meV_per_formula_unit": {"r²SCAN+rVV10": 56.6, "r²SCAN": 58.7, "PBEsol": 50.6, "HSE06": 53.1}, "polarisation_uC_per_cm2": {"r²SCAN+rVV10": 46.4, "r²SCAN": 45.7, "PBEsol": 46.2}, "steepest_slope_as_a_field_there_and_back_MV_per_cm": {"r²SCAN+rVV10": [11.1, 2.9], "r²SCAN": [11.1, 3.3], "PBEsol": [9.8, 2.0]}, "reversed_state's_energy_meV_per_formula_unit": {"r²SCAN+rVV10": 48.0, "r²SCAN": 47.6, "PBEsol": 45.1}, "antipolar_shift_near_halfway_A": {"r²SCAN+rVV10": 0.04, "r²SCAN": 0.05, "PBEsol": 0.04}, "r²SCAN+rVV10": {"anions'_mean_travel_against_the_cations_A": 0.483, "effective_charge_of_an_anion_over_that_travel_e": -2.05, "images": {"charge_switched_uC_per_cm2": [0.0, 7.5, 16.1, 25.6, 33.9, 39.2, 45.0, 50.2, 56.2, 62.3, 68.6, 82.6, 92.9], "energy_meV_per_formula_unit": [0.0, 9.7, 28.7, 39.5, 40.3, 39.3, 40.3, 45.2, 52.8, 55.8, 56.3, 52.8, 48.0], "largest_force_left_eV_per_A": 0.08}}, "top": {"r²SCAN+rVV10": {"a_b_c_A": [5.151, 4.964, 5.164], "angles_deg": [90.5, 91.8, 90.0], "volume_per_cation_site_A3": 32.99, "by_element": {"Gd": {"coordination": 6.7, "bond_A": 2.286, "bader_charge_e": 2.19}, "Hf": {"coordination": 6.6, "bond_A": 2.119, "bader_charge_e": 2.73}, "O": {"coordination": 3.4, "bond_A": 2.134, "bader_charge_e": -1.37}}, "mean_anion_shifts_from_fluorite_A": {"tetragonal_along_a": 0.232, "polar_along_c": -0.102, "antipolar_along_c": 0.117}, "mean_stress_in_the_plane_GPa": -9.7}, "gap_eV": {"r²SCAN+rVV10": 4.18, "HSE06": 5.31}}}, "across the cation planes": {"motion": "The threefold oxygens go on through a plane of cations, by the Pbcm structure. That moves charge the opposite way to the other two routes.", "barrier_meV_per_formula_unit": {"r²SCAN+rVV10": 187.4, "r²SCAN": 192.7, "PBEsol": 180.5, "LDA": 185.5, "HSE06": 204.5}, "polarisation_uC_per_cm2": {"r²SCAN+rVV10": 70.2, "r²SCAN": 70.5, "PBEsol": 70.4, "LDA": 72.9}, "steepest_slope_as_a_field_there_and_back_MV_per_cm": {"r²SCAN+rVV10": [21.8, 17.1], "r²SCAN": [22.2, 17.3], "PBEsol": [21.7, 16.4], "LDA": [24.0, 16.7]}, "reversed_state's_energy_meV_per_formula_unit": {"r²SCAN+rVV10": 27.0, "r²SCAN": 27.5, "PBEsol": 25.2, "LDA": 25.1}, "r²SCAN+rVV10": {"anions'_mean_travel_against_the_cations_A": 0.759, "effective_charge_of_an_anion_over_that_travel_e": -1.98, "images": {"charge_switched_uC_per_cm2": [0.0, 7.5, 18.3, 32.8, 50.1, 69.2, 87.2, 104.0, 119.1, 131.4, 140.4], "energy_meV_per_formula_unit": [0.0, 10.3, 55.3, 114.7, 169.4, 187.3, 170.2, 124.5, 72.0, 38.0, 27.0], "largest_force_left_eV_per_A": 0.07}}, "top": {"r²SCAN+rVV10": {"a_b_c_A": [5.151, 4.964, 5.188], "angles_deg": [88.6, 90.2, 90.0], "volume_per_cation_site_A3": 33.15, "by_element": {"Gd": {"coordination": 6.5, "bond_A": 2.311, "bader_charge_e": 2.19}, "Hf": {"coordination": 6.1, "bond_A": 2.097, "bader_charge_e": 2.7}, "O": {"coordination": 3.1, "bond_A": 2.102, "bader_charge_e": -1.36}}, "mean_anion_shifts_from_fluorite_A": {"tetragonal_along_a": 0.335, "polar_along_c": 0.625, "antipolar_along_c": 0.629}, "mean_stress_in_the_plane_GPa": -6.2}, "gap_eV": {"r²SCAN+rVV10": 3.48, "HSE06": 4.55}}}}, "easiest_uniform_route": {"r²SCAN+rVV10": "by the tetragonal structure", "r²SCAN": "by the tetragonal structure", "PBEsol": "by the tetragonal structure", "HSE06": "by the tetragonal structure"}, "lowest_free_path_found": {"search": "PET-MAD relaxed 14 paths, towards 3 reversed states. The one that was kept, by its r²SCAN+rVV10 top, began as the route by the tetragonal structure, taken as a moving front. It has 2 high summits in PET-MAD, of which r²SCAN+rVV10 refined 1.", "barrier_meV_per_formula_unit": {"r²SCAN+rVV10": 42.7, "HSE06": 40.1}, "r²SCAN+rVV10": {"barrier_eV_per_cell": 1.37, "barrier_over_the_lowest_uniform_one": 0.92, "rows_of_oxygen_at_the_top": {"under a fifth of the way": 0, "on their way": 1, "over four fifths of the way": 7}}, "top": {"r²SCAN+rVV10": {"a_b_c_A": [5.151, 4.964, 5.174], "angles_deg": [90.6, 89.9, 90.0], "volume_per_cation_site_A3": 33.07, "by_element": {"Gd": {"coordination": 7.0, "bond_A": 2.299, "bader_charge_e": 2.2}, "Hf": {"coordination": 6.6, "bond_A": 2.118, "bader_charge_e": 2.72}, "O": {"coordination": 3.4, "bond_A": 2.132, "bader_charge_e": -1.37}}, "mean_anion_shifts_from_fluorite_A": {"tetragonal_along_a": 0.244, "polar_along_c": -0.149, "antipolar_along_c": -0.135}, "mean_stress_in_the_plane_GPa": -9.2}, "gap_eV": {"r²SCAN+rVV10": 4.45, "HSE06": 5.59}}}, "changes": {"from": "HfO2 with Gd on 12.5% of the cation sites and compensating vacancies on 3.12% of the O sites, as a (001) film at 0% biaxial strain", "the barrier to uniform reversal by the tetragonal structure, in meV per formula unit": {"r²SCAN+rVV10": 1.1, "r²SCAN": 3.5, "PBEsol": -0.1, "HSE06": -0.3, "methods_agree_on_the_sign": "too close to tell among these, but there is no value in LDA", "note": "The other case's record lists a doubt on this."}, "the barrier to uniform reversal with the layers changing roles, in meV per formula unit": {"r²SCAN+rVV10": 4.9, "r²SCAN": 8.3, "PBEsol": 2.4, "HSE06": 4.1, "methods_agree_on_the_sign": "yes among these, but there is no value in LDA", "note": "The other case's record lists a doubt on this."}, "the barrier to uniform reversal across the cation planes, in meV per formula unit": {"r²SCAN+rVV10": 7.8, "r²SCAN": 4.4, "PBEsol": 4.5, "LDA": 8.7, "HSE06": 2.6, "methods_agree_on_the_sign": "yes"}, "the barrier on the lowest free path found, in meV per formula unit": {"r²SCAN+rVV10": 0.9, "HSE06": 0.8, "methods_agree_on_the_sign": "too close to tell among these, but there is no value in r²SCAN, PBEsol and LDA", "note": "In the other case the free path's top may not be its true saddle."}, "the polarisation that reverses by the tetragonal structure, in μC/cm²": {"r²SCAN+rVV10": 3.7, "r²SCAN": 4.6, "PBEsol": 3.4, "methods_agree_on_the_sign": "yes among these, but there is no value in LDA", "note": "The other case's record lists a doubt on this."}, "the polarisation that reverses across the cation planes, in μC/cm²": {"r²SCAN+rVV10": 0.9, "r²SCAN": 0.6, "PBEsol": 1.1, "LDA": 2.7, "methods_agree_on_the_sign": "yes"}}, "r²SCAN+rVV10_structure_at_the_top_by_the_tetragonal_structure": {"cell_A": [[10.301, 0.0, 0.0], [0.0, 9.927, 0.0], [0.033, -0.137, 10.338]], "fractional_positions": {"Gd": "0.9893 0.0063 0.0224; 0.2523 0.5109 0.2753; 0.4979 0.5010 0.5160; 0.5002 0.7556 0.7676", "Hf": "0.9922 0.0063 0.5273; 0.0118 0.2511 0.2782; 0.0061 0.2563 0.7723; 0.9932 0.5144 0.0265; 0.9895 0.5072 0.5246; 0.0179 0.7513 0.2761; 0.0103 0.7409 0.7781; 0.2376 0.0070 0.2635; 0.2494 0.0013 0.7740; 0.2353 0.2443 0.0041; 0.2403 0.2444 0.5232; 0.2569 0.5075 0.7703; 0.2539 0.7507 0.0213; 0.2379 0.7425 0.5320; 0.4882 0.0106 0.0293; 0.4955 0.0153 0.5363; 0.5146 0.2358 0.2808; 0.5028 0.2499 0.7814; 0.5157 0.5053 0.0062; 0.5155 0.7377 0.2525; 0.7668 0.0123 0.2813; 0.7644 0.0120 0.7744; 0.7336 0.2460 0.0339; 0.7389 0.2467 0.5327; 0.7654 0.5131 0.2755; 0.7593 0.5109 0.7724; 0.7411 0.7554 0.0176; 0.7367 0.7486 0.5181", "O": "0.1376 0.1349 0.1474; 0.1072 0.1160 0.3953; 0.1423 0.1119 0.6438; 0.1137 0.1276 0.8895; 0.1126 0.3776 0.1233; 0.1525 0.3564 0.3875; 0.0862 0.3556 0.6189; 0.1585 0.3636 0.8673; 0.1380 0.6350 0.1415; 0.1106 0.6247 0.4049; 0.1315 0.6093 0.6513; 0.1171 0.6186 0.9001; 0.1142 0.8778 0.1445; 0.1727 0.8680 0.3882; 0.0854 0.8590 0.6294; 0.1534 0.8618 0.8823; 0.3812 0.1516 0.1441; 0.3648 0.0946 0.4001; 0.3913 0.1331 0.6565; 0.3563 0.1217 0.8958; 0.3977 0.3647 0.3670; 0.3404 0.3737 0.6412; 0.3975 0.3689 0.9114; 0.3987 0.6067 0.1351; 0.3718 0.6779 0.3899; 0.3698 0.6286 0.6421; 0.3634 0.6197 0.8976; 0.3622 0.8752 0.1767; 0.3406 0.8908 0.6308; 0.3871 0.8802 0.9152; 0.6348 0.1058 0.1550; 0.6159 0.1178 0.4096; 0.6354 0.1116 0.6539; 0.6020 0.1259 0.9073; 0.5726 0.3548 0.1299; 0.6657 0.3599 0.3763; 0.5990 0.3560 0.6452; 0.6564 0.3736 0.8884; 0.6489 0.6147 0.1382; 0.6223 0.6194 0.3803; 0.6494 0.6178 0.6414; 0.6224 0.6212 0.8923; 0.5811 0.8477 0.0983; 0.6441 0.8677 0.3533; 0.5812 0.8532 0.5934; 0.6629 0.8759 0.8703; 0.8780 0.1530 0.1559; 0.8648 0.1493 0.4020; 0.8911 0.1436 0.6468; 0.8519 0.1543 0.8938; 0.8357 0.4036 0.1117; 0.9173 0.4083 0.3611; 0.8397 0.3997 0.6170; 0.9175 0.4085 0.8638; 0.8961 0.6447 0.1495; 0.8658 0.6479 0.3951; 0.8895 0.6464 0.6442; 0.8660 0.6444 0.8972; 0.8306 0.8944 0.1278; 0.9194 0.9040 0.3656; 0.8257 0.9095 0.6028; 0.9094 0.8979 0.8494"}}, "notes_on_the_results": {"doubts": ["In LDA, the reversed state of the route by the tetragonal structure relaxed to a structure nearer to the tetragonal phase. It ended 0.20 Å rms from the pure tetragonal phase, with 0 atoms over 0.7 Å from its sites, and 12% of the way to the antipolar phase.", "In LDA, the reversed state of the route with the layers changing roles relaxed to a structure nearer to the tetragonal phase. It ended 0.40 Å rms from the pure tetragonal phase, with 6 atoms over 0.7 Å from its sites, and 21% of the way to the antipolar phase.", "On the route with the layers changing roles, in r²SCAN+rVV10, r²SCAN and PBEsol, an atom ends on another site than its own, as when it fills a vacancy. That hop is part of the route's energies and of the charge that it moves.", "r²SCAN+rVV10 found no saddle near the free path's top, which was only relaxed across PET-MAD's path, and wasn't relaxed in other functionals."]}, "run_times": ["tighter r²SCAN+rVV10 relaxations of the phases in our DFT code, 6 runs (94 atoms): 65 to 118 s each on 8 vCPUs (AMD EPYC 9755, Intel Xeon).", "one route's r²SCAN+rVV10 relaxations and elastic bands in our DFT code, with starts and steps from PET-MAD, 4 runs (94 atoms): 738 to 1,957 s each on 8 vCPUs (AMD EPYC 9755).", "a search for paths with PET-MAD, and its r²SCAN+rVV10 saddles in our DFT code, 2 runs (94 atoms): 2,038 to 3,237 s each on 16 vCPUs (AMD EPYC 9755, Intel Xeon Platinum 8488C).", "r²SCAN+rVV10 single points in our DFT code, with a search for lower electronic states and Bader charges (94 atoms): 2,422 s on 8 vCPUs (AMD EPYC 9755).", "the phases, bands and saddle relaxed again in r²SCAN, in our DFT code, with steps from PET-MAD (94 atoms): 2,966 s on 8 vCPUs (AMD EPYC 9755).", "tighter r²SCAN relaxations of the phases in our DFT code (94 atoms): 314 s on 8 vCPUs (AMD EPYC 9755).", "r²SCAN single points in our DFT code, with a search for lower electronic states (94 atoms): 911 s on 8 vCPUs (AMD EPYC 9755).", "the phases, bands and saddle relaxed again in PBEsol, in our DFT code, with steps from PET-MAD (94 atoms): 2,198 s on 8 vCPUs (AMD EPYC 9755).", "tighter PBEsol relaxations of the phases in our DFT code (94 atoms): 314 s on 8 vCPUs (AMD EPYC 9755).", "PBEsol single points in our DFT code, with a search for lower electronic states (94 atoms): 527 s on 8 vCPUs (AMD EPYC 9755).", "the phases, bands and saddle relaxed again in LDA, in our DFT code, with steps from PET-MAD (94 atoms): 1,851 s on 8 vCPUs (AMD EPYC 9755).", "tighter LDA relaxations of the phases in our DFT code (94 atoms): 302 s on 8 vCPUs (AMD EPYC 9755).", "LDA single points in our DFT code, with a search for lower electronic states (94 atoms): 421 s on 8 vCPUs (AMD EPYC 9755).", "HSE06 single points in our DFT code, with a search for lower electronic states, 2 runs (94 atoms): 15 to 81 s each on one H100.", "r²SCAN+rVV10 single points in our DFT code, with a search for lower electronic states and Berry phases (94 atoms): 3,295 s on 8 vCPUs (AMD EPYC 9755).", "r²SCAN single points in our DFT code, with a search for lower electronic states and Berry phases (94 atoms): 3,380 s on 8 vCPUs (AMD EPYC 9755).", "PBEsol single points in our DFT code, with a search for lower electronic states and Berry phases (94 atoms): 2,091 s on 8 vCPUs (AMD EPYC 9755).", "LDA single points in our DFT code, with a search for lower electronic states and Berry phases (94 atoms): 468 s on 8 vCPUs (AMD EPYC 9755)."]}